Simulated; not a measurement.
{"formula": "La4P3", "space_group": "R-3m", "property": "plasma frequency and Fermi velocity", "method": {"name": "r²SCAN+rVV10", "program": "The DFT code and BoltzTraP2 26.3.1", "known_error": "In our tests on 28 metals, its plasma frequencies missed the measured ones by 13% in the median and were mostly too high, most of all in the magnets Fe and FeSn, at 1.7 and 2.6 times the measured."}, "notes": ["BoltzTraP2 interpolated the bands from 111 irreducible k-points. The sums over the Fermi surface are at 300 K, without spin–orbit coupling. The plasma frequency is Drude's, unscreened. All electrons are taken to have one mean free path λ, which isn't calculated. Correlations that make electrons heavier are left out.", "These are the figures of the magnetic order that is given, and can change much with that order.", "The remaining notes are on the crystal's structure and ground state.", "r²SCAN+rVV10 can give a metal moments that are too large, or that the real one lacks, and can choose the wrong order."], "structure": {"cell": {"a": 4.235, "c": 41.511}, "sites": [["La", "6c", 0, 0, 0.1233], ["La", "6c", 0, 0, 0.3744], ["P", "3a", 0, 0, 0], ["P", "6c", 0, 0, 0.2479]], "relaxed_in": "r²SCAN+rVV10", "starting_structure": "a calculated one from the Alexandria database"}, "values": {"plasma_frequency_eV": 1.72, "rms_fermi_velocity_1e5_m_per_s": 2.85, "resistivity_times_mean_free_path_1e-16_ohm_m2": 54.0, "lowest_plasma_frequency_eV": 1.28, "highest_plasma_frequency_eV": 1.9, "resistivity_times_mean_free_path_along_best_axis_1e-16_ohm_m2": 45.2, "resistivity_times_mean_free_path_along_worst_axis_1e-16_ohm_m2": 88.6, "spin_polarisation_of_current_percent": -19}, "ground_state": {"method": "r²SCAN+rVV10", "program": "dft", "energy_above_hull_meV_per_atom": 37, "magnetic_order": "ferromagnetic"}, "notes_on_the_results": {"notes": ["The plasma frequency is 1.90 eV in the ab plane and 1.28 along c, with a root mean square of 1.72.", "The resistivity times λ is 45.2 × 10⁻¹⁶ Ω m² in the ab plane and 88.6 along c, with a harmonic mean of 54.0.", "The mean plasma frequency is 1.10 eV for the majority spin and 1.32 eV for the minority spin, which add in squares. In these sums the two spins have 0.20 and 0.22 states per eV and atom, with root-mean-square velocities of 2.63 and 3.04 × 10⁵ m/s. With one relaxation time, the current's spin polarisation is 19%, in favour of the minority spin.", "The remaining notes are on the crystal's structure and ground state.", "Another structure of this formula, one built by analogy in space group I-43d, lies 21 meV per atom below the crystal."]}, "run_times": {"this_property": ["r²SCAN+rVV10 single point with band energies, 3 runs (7 atoms, 432 k-points, spin-polarised): from 25 s (bands at 49 k-points) to 42 s (bands at 320 k-points) on 16 vCPUs (AMD EPYC), summing to 98 s.", "BoltzTraP2, band interpolation and Boltzmann transport, 2 runs (7 atoms, 6 bands): 3 s (49 irreducible k-points) and 3 s (111 irreducible k-points) on 4 vCPUs (Intel Xeon).", "Together these used 27 vCPU-minutes."]}}